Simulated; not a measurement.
{"formula": "Ca2Pd2Au15", "space_group": "R-3m", "property": "plasma frequency and Fermi velocity", "method": {"name": "r²SCAN", "program": "The DFT code and BoltzTraP2 26.3.1", "known_error": "In our tests on 28 metals, its plasma frequencies missed the measured ones by 13% in the median and were mostly too high, most of all in the magnets Fe and FeSn, at 1.7 and 2.6 times the measured."}, "notes": ["BoltzTraP2 interpolated the bands from 1243 irreducible k-points. The sums over the Fermi surface are at 300 K, without spin–orbit coupling. The plasma frequency is Drude's, unscreened. All electrons are taken to have one mean free path λ, which isn't calculated. Correlations that make electrons heavier are left out."], "structure": {"cell": {"a": 9.521, "c": 13.982}, "sites": [["Ca", "6c", 0, 0, 0.3278], ["Pd", "6c", 0, 0, 0.0992], ["Au", "9d", 0.5, 0, 0.5], ["Au", "18f", 0.3026, 0, 0], ["Au", "18h", 0.1644, 0.8356, 0.4835]], "relaxed_in": "r²SCAN", "starting_structure": "a calculated one from the Alexandria database"}, "values": {"plasma_frequency_eV": 5.37, "rms_fermi_velocity_1e5_m_per_s": 8.79, "resistivity_times_mean_free_path_1e-16_ohm_m2": 15.7, "lowest_plasma_frequency_eV": 4.97, "highest_plasma_frequency_eV": 6.11, "resistivity_times_mean_free_path_along_best_axis_1e-16_ohm_m2": 12.3, "resistivity_times_mean_free_path_along_worst_axis_1e-16_ohm_m2": 18.2}, "ground_state": {"method": "r²SCAN", "program": "dft", "energy_above_hull_meV_per_atom": 41, "magnetic_order": "none"}, "notes_on_the_results": {"notes": ["The plasma frequency is 4.97 eV in the ab plane and 6.11 along c, with a root mean square of 5.37. On their own k-mesh, these sums have 0.28 states per eV and atom at the Fermi level.", "The resistivity times λ is 18.2 × 10⁻¹⁶ Ω m² in the ab plane and 12.3 along c, with a harmonic mean of 15.7."]}, "run_times": {"this_property": ["r²SCAN single point with band energies, 10 runs (19 atoms, 112 k-points): from 21 s (bands at 31 k-points) to 4.3 min (bands at 622 k-points) on 16 vCPUs (Intel Xeon), summing to 20 min.", "BoltzTraP2, band interpolation and Boltzmann transport, 5 runs (19 atoms): from 4 s (5 bands, 31 irreducible k-points) to 12 s (6 bands, 1,243 irreducible k-points) on 4 vCPUs (AMD EPYC), summing to 42 s.", "Together these used 5.3 vCPU-hours."]}}